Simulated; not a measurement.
{"material": "amorphous SiO₂/largely crystalline HfO₂ with an oxide layer of 50% Gd and 50% Ta", "family": "dipole layers between amorphous silica and largely crystalline hafnia", "design": {"dopant": "Gd", "codopant": "Ta", "share": 50}, "added_cations_1e14_per_cm2": {"Gd": 3.63, "Ta": 3.63}, "method": "Learned potentials made this structure. NEP89 quenched the two films, and PET-MAD relaxed them, and then, with every mass set to 25 u, melted the middle of the stack at 5000 K, held it at 3200 K for 4.5 ps, cooled it to 1400 K in 9 ps and then to 100 K, and relaxed it. r²SCAN in VASP at 420 eV (PAW, Γ point, dipole correction) then relaxed it for up to 12 steps, towards 0.12 eV/Å. Atoms tagged 0 stayed where the potentials put them, and those tagged 2 moved as one body. A threshold shift is the vacuum step of a blank, which is the same stack with a layer of HfO₂, less this stack's. The learned potential is poor for open 4f shells, so it melted Y in place of Gd, and only the DFT relaxation tells the two apart. There Gd is trivalent, with its 4f electrons held in the core, so their levels are left out of the gap. Our DFT code has no PAW file of Eu, Gd or Yb with 4f in the core, so VASP calculated these cells. The undoped ones are our DFT code's.", "check_against_measurements": "This method missed its check: for six elements, differences between mean shifts were 0.32 V off, where 0.25 was allowed and predicting no change gives 0.44. That supports a large change's direction, and not its size. The other quantities are unchecked. Measured with Gd alone, in other stacks: about −0.35 V from a cap of unknown dose, though +0.11 V without the gate's silicon overlayer (Caraveo-Frescas et al., Applied Physics Letters, 2012).", "limits": "There is no silicon channel, gate metal or fixed charge, and the layer was put at the interface by hand. The potentials have no explicit long-range electrostatics. PET-MAD's energies favour large dipoles more than r²SCAN's do, so it probably exaggerates differences between layers. The slab's free faces can set its gap. The melt's height is fixed by an assumed volume for each oxide, which the added thickness mostly repeats.", "note": "This is one small glass. Its step scatters from glass to glass by 0.6 to 1.2 V, depending on the layer, so only the mean of many is a prediction. A state's shares are of its weight inside VASP's PAW spheres, and another division would give other shares.", "zero_of_the_shifts": "The blank only adds HfO₂ to HfO₂, which should shift nothing, yet its vacuum step lies 0.26 ± 0.05 V from that of the stack with no layer, for an unknown cause. So the zero of these shifts is unsure by about that much, and those from the blank were mostly more negative than the measured ones. This layer's mean shift is negative from the blank and positive from the stack with no layer, so the calculation doesn't show which way it moves a threshold.", "threshold_shift_of_all_cells_V": {"mean": -0.164, "standard_error": 0.07, "cells": 128, "mean_from_the_stack_with_no_layer": 0.1}, "r2SCAN": {"vacuum_step_hafnia_less_silica_eV": -0.846, "slab_gap_eV": 4.225, "highest_filled_state_shares": {"O": 0.86, "Si": 0.0, "Hf": 0.02, "Gd": 0.12, "Ta": 0.0}, "lowest_empty_state_shares": {"O": 0.15, "Si": 0.02, "Hf": 0.07, "Gd": 0.01, "Ta": 0.75}, "threshold_shift_V": -0.979, "largest_force_left_eV_per_angstrom": 0.235, "dopants": {"Gd": {"effective_coordination_number": 4.76, "oxygen_bond_angstrom": 2.242, "share_of_its_oxygens_on_Si": 0.22, "share_of_its_oxygens_on_Hf": 0.5}, "Ta": {"effective_coordination_number": 4.12, "oxygen_bond_angstrom": 1.872, "share_of_its_oxygens_on_Si": 0.35, "share_of_its_oxygens_on_Hf": 0.41}}, "Si_O_Si_bridges": 43, "oxygens_on_one_Si": 10, "O_O_bonds": 0}, "structure_from_the_learned_potentials": {"cell_angstrom": [10.5, 10.5, 30.0], "elements": "O Si O O O O O O Si Si O O O Si O O O Si O O Si O O O Si Si O Si Si Si Si O O O O O O Si Si O Si O Si O O O O O Si Si O O O Si O O O Si O O Si O Si O O Si Si O O O O O Hf O O O Hf O O O O O O O O O Hf O Hf O O O O O O O Hf O O O O O Hf O Hf O O O Hf O Hf Hf Hf O O O Hf O Hf Hf O O O Hf Hf O Hf O Hf O O Hf O O O Hf O Hf Hf Hf O Hf O O Gd O O O Gd O Ta Gd O O O O O Ta O O O O Gd O O Ta Ta O", "tags": "110000110001111101010001101100011000100010010101110001001001010101101000212111222211222212122122111221111212222212121111211221222122111112122111111111111111111111111111", "positions_angstrom": [[0.559, 4.261, 12.104], [0.721, 1.192, 9.492], [7.84, 9.416, 5.939], [8.157, 5.403, 7.728], [1.144, 0.239, 6.185], [3.814, 4.537, 5.926], [6.044, 8.684, 10.593], [6.322, 0.848, 10.113], [5.002, 1.686, 6.461], [2.759, 5.348, 6.888], [5.724, 2.92, 5.715], [3.474, 10.424, 12.243], [3.982, 9.928, 9.747], [2.83, 9.864, 10.889], [8.691, 4.928, 12.666], [7.166, 6.802, 11.944], [7.448, 3.324, 9.236], [9.894, 5.247, 11.609], [1.737, 1.59, 8.307], [8.402, 3.359, 14.951], [8.158, 5.497, 6.1], [0.932, 2.723, 5.987], [3.029, 6.828, 6.307], [9.343, 5.018, 10.091], [0.518, 8.182, 11.571], [9.995, 9.21, 8.991], [9.926, 8.626, 10.462], [1.078, 2.782, 11.778], [6.322, 9.556, 6.505], [4.019, 7.942, 6.923], [8.679, 4.283, 8.778], [5.138, 6.062, 10.388], [0.096, 6.675, 11.877], [1.177, 5.092, 6.787], [6.14, 9.698, 8.123], [0.122, 8.522, 5.942], [0.213, 9.125, 12.869], [4.744, 5.787, 8.785], [5.435, 4.437, 6.17], [9.903, 0.354, 9.04], [7.394, 5.8, 13.215], [5.652, 0.36, 5.844], [0.051, 3.935, 6.565], [0.859, 2.751, 16.012], [9.838, 3.474, 7.96], [5.204, 3.218, 10.426], [8.956, 8.503, 7.978], [1.553, 0.265, 10.52], [4.547, 8.148, 14.221], [6.092, 2.362, 9.433], [4.578, 7.365, 8.359], [5.369, 8.294, 6.091], [9.338, 4.465, 5.611], [5.75, 7.3, 11.366], [8.583, 6.984, 5.7], [2.973, 9.179, 6.832], [0.242, 2.412, 10.424], [1.333, 9.26, 6.789], [5.412, 1.902, 8.006], [1.321, 9.366, 20.279], [9.041, 8.372, 6.356], [4.824, 7.494, 12.716], [1.845, 1.586, 6.688], [2.087, 8.403, 11.157], [5.596, 4.886, 7.732], [4.224, 0.555, 13.53], [5.627, 9.938, 9.638], [3.397, 1.702, 6.278], [4.914, 9.738, 14.195], [3.217, 5.222, 8.471], [0.969, 8.95, 8.346], [6.674, 5.241, 5.471], [6.491, 7.689, 24.103], [6.996, 4.14, 18.909], [10.447, 5.951, 24.476], [9.384, 2.394, 20.7], [5.341, 7.676, 20.364], [1.559, 0.973, 18.416], [2.389, 9.447, 24.523], [5.194, 9.438, 24.472], [2.708, 4.192, 22.699], [10.488, 4.203, 22.513], [6.625, 2.392, 20.697], [9.367, 5.932, 20.891], [2.39, 5.941, 24.517], [7.964, 0.693, 22.712], [6.49, 0.69, 24.099], [7.636, 9.443, 24.529], [0.335, 4.212, 20.32], [10.494, 0.694, 22.516], [8.11, 5.902, 17.037], [10.44, 2.454, 24.467], [2.713, 0.692, 22.708], [2.906, 5.955, 17.009], [5.244, 7.684, 22.514], [7.966, 7.697, 22.718], [8.028, 9.36, 18.893], [4.111, 2.452, 20.86], [0.55, 1.771, 12.987], [5.237, 4.189, 22.507], [2.384, 2.446, 24.518], [3.512, 2.648, 17.029], [5.548, 0.635, 20.384], [9.292, 9.489, 20.874], [2.997, 2.468, 19.101], [10.496, 7.708, 22.523], [10.325, 0.066, 15.397], [7.96, 4.198, 22.706], [3.828, 5.941, 22.99], [7.631, 2.443, 24.518], [9.078, 5.947, 23.002], [1.24, 4.195, 24.096], [3.021, 5.746, 19.039], [5.243, 0.685, 22.512], [1.351, 6.196, 20.167], [5.193, 5.934, 24.468], [0.024, 1.109, 17.081], [3.955, 7.595, 18.899], [0.067, 7.749, 20.474], [8.09, 5.923, 19.152], [5.189, 2.442, 24.465], [6.613, 6.028, 20.56], [0.402, 6.166, 15.685], [1.246, 7.697, 24.106], [1.24, 0.696, 24.101], [8.428, 0.66, 13.176], [3.829, 9.442, 22.995], [7.636, 5.94, 24.527], [9.073, 2.447, 22.993], [4.278, 4.177, 18.958], [10.446, 9.455, 24.487], [3.824, 2.443, 22.988], [4.219, 0.755, 18.898], [6.243, 4.653, 13.243], [6.625, 9.281, 20.363], [8.062, 2.472, 19.149], [7.675, 6.653, 14.564], [6.486, 4.191, 24.095], [0.279, 0.632, 20.386], [9.082, 9.447, 23.007], [2.714, 7.694, 22.711], [5.584, 4.161, 20.458], [4.147, 9.431, 20.86], [4.086, 5.906, 20.875], [2.912, 9.516, 18.807], [5.227, 1.811, 13.264], [6.692, 7.54, 18.378], [3.057, 1.073, 14.567], [9.607, 4.37, 16.316], [7.99, 8.981, 16.709], [10.131, 0.265, 13.582], [7.413, 2.683, 13.386], [9.532, 4.409, 18.821], [2.987, 7.802, 14.543], [9.067, 2.349, 17.36], [5.414, 7.605, 15.506], [7.063, 0.718, 18.841], [2.678, 2.721, 15.435], [1.399, 2.348, 20.563], [2.636, 2.724, 11.688], [9.29, 7.677, 18.949], [1.671, 8.546, 17.177], [4.344, 3.78, 12.313], [1.729, 4.108, 18.834], [9.64, 0.206, 18.699], [7.147, 7.398, 16.35], [1.925, 7.131, 16.017], [3.254, 4.045, 14.33]]}, "structure_after_r2SCAN": {"cell_angstrom": [10.5, 10.5, 30.0], "elements": "O Si O O O O O O Si Si O O O Si O O O Si O O Si O O O Si Si O Si Si Si Si O O O O O O Si Si O Si O Si O O O O O Si Si O O O Si O O O Si O O Si O Si O O Si Si O O O O O Hf O O O Hf O O O O O O O O O Hf O Hf O O O O O O O Hf O O O O O Hf O Hf O O O Hf O Hf Hf Hf O O O Hf O Hf Hf O O O Hf Hf O Hf O Hf O O Hf O O O Hf O Hf Hf Hf O Hf O O Gd O O O Gd O Ta Gd O O O O O Ta O O O O Gd O O Ta Ta O", "tags": "110000110001111101010001101100011000100010010101110001001001010101101000212111222211222212122122111221111212222212121111211221222122111112122111111111111111111111111111", "positions_angstrom": [[0.683, 4.212, 12.052], [0.735, 1.165, 9.492], [7.84, 9.416, 5.939], [8.157, 5.403, 7.728], [1.144, 0.239, 6.185], [3.814, 4.537, 5.926], [6.034, 8.645, 10.6], [6.379, 0.812, 10.102], [5.002, 1.686, 6.461], [2.759, 5.348, 6.888], [5.724, 2.92, 5.715], [3.535, 10.222, 12.145], [4.008, 9.927, 9.648], [2.856, 9.776, 10.777], [8.798, 4.843, 12.611], [7.218, 6.694, 11.871], [7.448, 3.324, 9.236], [9.994, 5.18, 11.573], [1.737, 1.59, 8.307], [8.437, 2.853, 14.622], [8.158, 5.497, 6.1], [0.932, 2.723, 5.987], [3.029, 6.828, 6.307], [9.395, 4.986, 10.068], [0.604, 8.104, 11.481], [9.995, 9.21, 8.991], [9.953, 8.574, 10.439], [1.109, 2.69, 11.784], [6.322, 9.556, 6.505], [4.019, 7.942, 6.923], [8.679, 4.283, 8.778], [5.165, 6.019, 10.358], [0.201, 6.604, 11.812], [1.177, 5.092, 6.787], [6.14, 9.698, 8.123], [0.122, 8.522, 5.942], [0.408, 9.056, 12.781], [4.744, 5.787, 8.785], [5.435, 4.437, 6.17], [9.903, 0.354, 9.04], [7.45, 5.634, 13.103], [5.652, 0.36, 5.844], [0.051, 3.935, 6.565], [0.779, 2.37, 15.974], [9.838, 3.474, 7.96], [5.25, 3.134, 10.481], [8.956, 8.503, 7.978], [1.573, 0.196, 10.476], [4.512, 7.913, 14.187], [6.11, 2.33, 9.428], [4.578, 7.365, 8.359], [5.369, 8.294, 6.091], [9.338, 4.465, 5.611], [5.798, 7.226, 11.341], [8.583, 6.984, 5.7], [2.973, 9.179, 6.832], [0.226, 2.347, 10.446], [1.333, 9.26, 6.789], [5.412, 1.902, 8.006], [1.265, 8.881, 20.067], [9.041, 8.372, 6.356], [4.867, 7.322, 12.682], [1.845, 1.586, 6.688], [2.146, 8.296, 10.968], [5.596, 4.886, 7.732], [4.177, 0.341, 13.484], [5.65, 9.908, 9.639], [3.397, 1.702, 6.278], [4.817, 9.519, 14.198], [3.217, 5.222, 8.471], [0.969, 8.95, 8.346], [6.674, 5.241, 5.471], [6.485, 7.181, 23.902], [7.005, 3.637, 18.769], [10.442, 5.443, 24.275], [9.371, 1.924, 20.515], [5.326, 7.183, 20.177], [1.494, 0.517, 18.248], [2.383, 8.939, 24.322], [5.188, 8.93, 24.272], [2.702, 3.684, 22.498], [10.482, 3.694, 22.312], [6.594, 1.888, 20.517], [9.358, 5.428, 20.707], [2.384, 5.433, 24.316], [7.958, 0.184, 22.511], [6.484, 0.182, 23.898], [7.63, 8.935, 24.328], [0.3, 3.733, 20.138], [10.489, 0.186, 22.315], [7.999, 5.466, 16.899], [10.434, 1.946, 24.266], [2.708, 0.184, 22.507], [2.781, 5.441, 16.849], [5.239, 7.176, 22.314], [7.96, 7.189, 22.518], [8.025, 8.898, 18.842], [4.096, 1.949, 20.684], [0.561, 1.716, 12.996], [5.231, 3.68, 22.306], [2.378, 1.938, 24.317], [3.489, 2.203, 16.894], [5.505, 0.139, 20.206], [9.267, 8.983, 20.682], [2.972, 1.977, 18.954], [10.49, 7.2, 22.322], [10.154, -0.22, 15.252], [7.954, 3.69, 22.505], [3.822, 5.433, 22.789], [7.625, 1.935, 24.317], [9.072, 5.439, 22.802], [1.234, 3.687, 23.895], [2.998, 5.244, 18.87], [5.237, 0.177, 22.311], [1.329, 5.718, 19.971], [5.187, 5.426, 24.267], [-0.08, 0.72, 16.957], [3.945, 7.069, 18.705], [0.057, 7.249, 20.288], [8.072, 5.424, 18.998], [5.183, 1.934, 24.264], [6.592, 5.53, 20.38], [0.317, 5.722, 15.417], [1.24, 7.189, 23.905], [1.235, 0.188, 23.9], [8.464, 0.375, 12.796], [3.824, 8.934, 22.794], [7.63, 5.432, 24.326], [9.068, 1.939, 22.792], [4.258, 3.682, 18.797], [10.44, 8.947, 24.286], [3.818, 1.934, 22.788], [4.179, 0.285, 18.721], [6.317, 4.476, 13.115], [6.592, 8.805, 20.263], [8.015, 1.932, 18.992], [7.69, 6.435, 14.481], [6.48, 3.683, 23.894], [0.276, 0.17, 20.216], [9.076, 8.939, 22.806], [2.709, 7.186, 22.51], [5.574, 3.67, 20.274], [4.115, 8.923, 20.657], [4.072, 5.412, 20.686], [2.879, 9.014, 18.588], [5.17, 1.607, 13.239], [6.663, 7.13, 18.295], [2.936, 0.823, 14.436], [9.482, 3.951, 16.106], [8.02, 8.596, 16.668], [10.13, 0.136, 13.444], [7.348, 2.35, 13.026], [9.535, 3.961, 18.625], [2.973, 7.454, 14.442], [8.933, 1.92, 17.164], [5.385, 7.343, 15.443], [6.995, 0.203, 18.692], [2.581, 2.441, 15.368], [1.387, 1.856, 20.408], [2.659, 2.553, 11.618], [9.257, 7.183, 18.796], [1.54, 8.009, 17.015], [4.285, 3.73, 12.342], [1.721, 3.613, 18.704], [9.549, -0.143, 18.592], [7.115, 7.058, 16.283], [1.849, 6.643, 15.825], [3.157, 3.833, 14.319]]}, "run_times": ["melt and quench of 2 cells with the learned potential PET-MAD, 64 runs (168 atoms): 2,312 to 5,656 s each on 4 vCPUs (AMD EPYC, Intel Xeon).", "r²SCAN relaxation in VASP, 128 runs (168 atoms): 1,260 to 5,704 s each on 16 vCPUs (AMD EPYC, Intel Xeon).", "HSE06 single point in VASP, 4 runs (168 atoms): 2,047 to 4,325 s each on 16 vCPUs (AMD EPYC)."]}